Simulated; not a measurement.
{"material": "a (001) superlattice of rock-salt MgO and BeO, with 2 and 2 planes of cations in turn, stress-free", "wanted": "its permittivity, soft modes and gap, as a capacitor's dielectric", "series": ["a (001) superlattice of rock-salt MgO and BeO, stress-free: the number of planes of each changes", "a (001) superlattice of rock-salt MgO and another oxide, with 2 and 2 planes of cations in turn, stress-free: that oxide changes", "a (hkl) superlattice of rock-salt MgO and BeO, with 2 and 2 planes of cations in turn, stress-free: the layers' plane changes"], "method": "Plane-wave PAW DFT in VASP 6.6.1 (a patched build, r10), at 0 K and without spin, in a neutral periodic cell, Mg₄Be₄O₈. It has a cutoff of 600 eV, mostly the GW potentials, a correction for Pulay stress, and 18 k-points, moved a quarter of a step off Γ. The learned potential PET-MAD searched for distortions from 35 shaken starts, and PBEsol relaxed its lowest minimum. Each functional relaxed the atoms and the lattice itself, and went on downhill wherever a vibration at Γ was unstable, alone or with a strain, whose stiffness was taken from the learned potential. So only distortions with this cell's period were tried. PBEsol then relaxed the cell again from the lowest minimum of at least eight more searches, each four times as long as the first and from another seed. None ended in another form of this phase that was clearly lower. Lower forms may remain. Force constants are by central differences: along all 45 directions in PBEsol, and along the soft and polar ones (14 in r²SCAN+rVV10 and 14 in the LDA) in the others, with PBEsol's between the rest. Optical permittivities and Born charges are by perturbation theory, which VASP doesn't have for meta-GGAs. So each permittivity that is labelled r²SCAN+rVV10 has that functional's structure and forces, but PBEsol's optical part and Born charges on that structure. For fields of 1 MV/cm, the atoms are relaxed at fixed strain under the field's forces on their zero-field Born charges, with the symmetry that the field leaves. Gaps are on a finer mesh through Γ. A hybrid's is for the r²SCAN+rVV10 structure, as PBEsol's gap there plus the hybrid's change from it on a coarse mesh. The dielectric-dependent hybrid is PBE0 with its share of exact exchange set to 1 over PBEsol's mean optical permittivity there.", "definitions": "Permittivities are relative and at fixed strain, for one domain with classical ions at 0 K, and have no part from moving walls, hopping defects or carriers. a, b and c are the conventional axes of the ideal rock-salt structure, as this cell deforms them. Where it shears them, values along a, b and c are along the three perpendicular directions that lie nearest to them. A mean is a third of the trace. A numerical range is for every force constant being 0.1 eV/Å² stiffer or softer, and a permittivity is given as over a value where a direction that carries a dipole is too flat to resolve. The permittivity between two fields is the change in electric displacement over the change in field, each applied to the relaxed cell. An axis's soft mode is the lowest transverse vibration that gives at least a tenth of the ions' permittivity along it, or else the one that gives most. Where several give about a tenth, a slight change in the forces can change which that is. A negative frequency is an imaginary one. A polar distortion is one that allows a polarisation which the ions on their ideal sites wouldn't, and may be only a dopant's off-centring. Shifts are from the nearest ideal sites, less the anions' mean shift. Their polarisation has no part from the electrons, and includes that of the atoms that move around a dopant or vacancy, which isn't ferroelectricity. Space groups hold within 0.012 Å, and coordinations are Hoppe's effective ones. A cell's framework is the bonds of the cations on Mg's sites, up to 1.3 times each one's mean length. The cell counts as its phase while it keeps most of the ideal framework's bonds, gains few others, and keeps roughly its shape, so it may be tilted, distorted, or rebuilt around a dopant.", "known_errors": ["Against measurements, where the first method is judged by marks that were set beforehand. In these checks alone, a cell with any polar distortion counts as having a 1/ε of 0, since none of the measured crystals is ferroelectric.", "1/ε of rock-salt oxides at room temperature, in r²SCAN+rVV10, PBEsol and the LDA: 4 values are off by a mean 20%, 32% and 29%, or with signs −18%, −32% and −27% (mark 20%). That passes.", "1/ε between undoped oxides or their axes, in r²SCAN+rVV10, PBEsol and the LDA: 20 changes are off by 23%, 24% and 26% of their mean size (mark 50%); the sign is right in 20, 20 and 20 of 20 (mark 80%). That passes. Scored again afterwards, with each polar cell's own permittivity: 20 changes are off by 24%, 26% and 26% of their mean size; the sign is right in 20, 19 and 20 of 20.", "The permittivity in a field has no check against measurements for such oxides.", "Undoped oxides' soft modes at room temperature, in r²SCAN+rVV10, PBEsol and the LDA: 11 values are off by a mean 17%, 27% and 15%, or with signs −14%, −27% and −9% (mark 15%). That misses.", "Undoped oxides' lattice constants at room temperature, in r²SCAN+rVV10, PBEsol and the LDA: 12 values are off by a mean 0.2%, 0.3% and 1.2%, or with signs −0.2%, −0.3% and −1.2% (mark 0.5%). That passes.", "Undoped oxides' optical permittivity, which for the first method is PBEsol's on its structure, in r²SCAN+rVV10, PBEsol and the LDA: 7 values are off by a mean 15%, 16% and 15%, or with signs 15%, 16% and 15% (mark 10%). That misses.", "Undoped oxides' gaps, mostly optical ones, in HSE06, the dielectric-dependent hybrid, r²SCAN+rVV10, PBEsol and the LDA: 18 values are off by a mean 8%, 6%, 29%, 42% and 40%, or with signs −2.6%, 3.0%, −29%, −42% and −40% (mark 10%); 11 changes are off by 38%, 20%, 38%, 48% and 43% of their mean size (mark 50%); the sign is right in 10, 11, 10, 9 and 10 of 11 (mark 80%). That passes.", "No superlattice has a check against measurements.", "Measured films of about Mg₁₃Be₃O₁₆ have a permittivity of 18 (Lee and others), nearly twice MgO's, which this method misses: r²SCAN+rVV10 gives about 9.6, against MgO's 9.5.", "A finer k-mesh moved a soft mode's force constant by up to 0.1 eV/Å² in rutile, anatase and SrTiO₃, which is about 3% of a permittivity of 100, and 30% of one of 1,000. Equivalent axes can differ by as much. Four cases were repeated whole on finer meshes, which moved their gaps by under 1%.", "In the first 63 repeats in Quantum ESPRESSO, with other potentials, PBEsol's 1/ε differed by a median 3%. Soft crystals differed more: KTaO₃'s permittivity was about 330 here and 2,500 there, and BaO's 109 and 75.", "The learned potential slightly favours polar forms. Of the first 135 cells that were searched again from another seed, two ended lower, by 1 and 4 meV per formula unit. "], "doubts": ["Some of these results are doubtful; see the notes after them."], "optical_permittivity_along_a_b_c": {"PBEsol on the r²SCAN+rVV10 structure": [3.54, 3.54, 3.35], "PBEsol": [3.55, 3.55, 3.37], "LDA": [3.49, 3.49, 3.31]}, "the_cell's_lowest_and_highest_optical_vibration_per_cm": {"PBEsol": [-440, 910]}, "gap_eV": {"r²SCAN+rVV10": 6.14, "PBEsol": 5.13, "LDA": 5.59, "HSE06": 7.03, "dielectric-dependent hybrid": 8.18}, "dielectric-dependent_hybrid's_share_of_exact_exchange": 0.288, "no_value": {"r²SCAN+rVV10": "It's a saddle, from which it falls by 328.5 meV per formula unit into another structure, so nothing is given in which the ions move.", "PBEsol": "It's a saddle, from which it falls by 303.6 meV per formula unit into another structure, so nothing is given in which the ions move.", "LDA": "It's a saddle, from which it falls by 302.0 meV per formula unit into another structure, so nothing is given in which the ions move."}, "space_group": {"r²SCAN+rVV10": "P4/nmm", "PBEsol": "P4/nmm", "LDA": "P4/nmm"}, "a_b_c_A": {"r²SCAN+rVV10": [4.054, 4.054, 3.773], "PBEsol": [4.057, 4.057, 3.806], "LDA": [4.012, 4.012, 3.768]}, "angles_deg": {"r²SCAN+rVV10": [90.0, 90.0, 90.0], "PBEsol": [90.0, 90.0, 90.0], "LDA": [90.0, 90.0, 90.0]}, "volume_per_formula_unit_A3": {"r²SCAN+rVV10": 15.5, "PBEsol": 15.66, "LDA": 15.16}, "mean_polar_shift_of_Mg_along_a_b_c_A": {"r²SCAN+rVV10": [0.0, 0.0, 0.0], "PBEsol": [0.0, 0.0, 0.0], "LDA": [0.0, 0.0, 0.0]}, "what_explains_them_in_r²SCAN+rVV10": {"by_element": {"Mg": {"mean_bond_A": 2.02, "shortest_bond_A": 1.935, "coordination": 5.8, "largest_shift_A": 0.1, "mean_PBEsol_born_charge_along_a_b_c_e": [1.91, 1.91, 1.97]}, "Be": {"mean_bond_A": 1.824, "shortest_bond_A": 1.605, "coordination": 4.2, "largest_shift_A": 0.13, "mean_PBEsol_born_charge_along_a_b_c_e": [2.32, 2.32, 2.18]}, "O": {"largest_shift_A": 0.15, "mean_PBEsol_born_charge_along_a_b_c_e": [-2.12, -2.12, -2.08]}}, "framework's_bonds": {"ideal": 48, "lost": 0, "new": 0}, "valence_edge": {"over_the_mean_potential_at_the_oxygen_cores_eV": 122.0, "elements'_shares": {"O": 0.97}}, "conduction_edge": {"over_the_mean_potential_at_the_oxygen_cores_eV": 128.14, "elements'_shares": {"O": 0.49, "Be": 0.29, "Mg": 0.22}}}, "changes": {"from": "rock-salt MgO, stress-free", "the gap, in eV": {"r²SCAN+rVV10": 0.39, "PBEsol": 0.48, "LDA": 0.55, "HSE06": 0.37, "dielectric-dependent hybrid": 0.07, "methods_agree_on_the_sign": "yes"}}, "r²SCAN+rVV10_structure": {"cell_A": [[4.054, 0.0, 0.0], [0.0, 4.054, 0.0], [0.0, 0.0, 7.546]], "fractional_positions": {"Mg": "0.0000 0.0000 0.9861; 0.0000 0.5000 0.2639; 0.5000 0.0000 0.2639; 0.5000 0.5000 0.9861", "Be": "0.0000 0.0000 0.5170; 0.0000 0.5000 0.7330; 0.5000 0.0000 0.7330; 0.5000 0.5000 0.5170", "O": "0.5000 0.5000 0.2690; 0.5000 0.0000 0.9810; 0.0000 0.5000 0.9810; 0.0000 0.0000 0.2690; 0.5000 0.5000 0.7297; 0.5000 0.0000 0.5203; 0.0000 0.5000 0.5203; 0.0000 0.0000 0.7297"}}, "notes_on_the_results": {"doubts": ["From some starts the learned potential relaxed the rock-salt cell into another structure, which it put about 556 meV per formula unit lower, so that cell is probably only metastable."]}, "run_times": ["a search with the learned potential PET-MAD, 3 runs (8 to 16 atoms): 26 to 45 s each on 16 vCPUs (AMD EPYC, Intel Xeon).", "PBEsol relaxation in VASP, 8 runs (8 to 16 atoms): 9 to 203 s each on 16 vCPUs (AMD EPYC, Intel Xeon).", "PBEsol forces on displaced atoms in VASP, 2 runs (16 atoms): 86 to 196 s each on 16 vCPUs (AMD EPYC).", "r²SCAN+rVV10 relaxation in VASP, 4 runs (8 to 16 atoms): 57 to 941 s each on 16 vCPUs (AMD EPYC, Intel Xeon).", "PBEsol permittivity and Born charges by perturbation theory in VASP, 3 runs (16 atoms): 102 to 188 s each on 16 vCPUs (AMD EPYC, Intel Xeon).", "r²SCAN+rVV10 forces on displaced atoms in VASP, 2 runs (16 atoms): 286 to 383 s each on 16 vCPUs (AMD EPYC).", "r²SCAN+rVV10 relaxation under constant forces in VASP (16 atoms): 158 s on 16 vCPUs (AMD EPYC).", "PBEsol relaxation under constant forces in VASP (16 atoms): 38 s on 16 vCPUs (Intel Xeon).", "LDA relaxation in VASP, 4 runs (8 to 16 atoms): 5 to 168 s each on 16 vCPUs (AMD EPYC, Intel Xeon).", "LDA forces on displaced atoms in VASP, 2 runs (16 atoms): 42 to 90 s each on 16 vCPUs (AMD EPYC, Intel Xeon).", "LDA permittivity and Born charges by perturbation theory in VASP (16 atoms): 114 s on 16 vCPUs (AMD EPYC).", "LDA relaxation under constant forces in VASP (16 atoms): 59 s on 16 vCPUs (AMD EPYC).", "a search with the learned potential PET-MAD, 8 runs (16 atoms): 60 to 85 s each on 32 vCPUs (AMD EPYC, Intel Xeon).", "r²SCAN+rVV10 levels on a fine mesh in VASP (16 atoms): 151 s on 16 vCPUs (Intel Xeon).", "PBEsol levels on a fine mesh in VASP, 4 runs (8 to 16 atoms): 25 to 117 s each on 16 vCPUs (AMD EPYC, Intel Xeon).", "LDA levels on a fine mesh in VASP (16 atoms): 126 s on 16 vCPUs (AMD EPYC).", "HSE06 single point in VASP, 3 runs (8 to 16 atoms): 30 to 140 s each on 32 vCPUs (AMD EPYC, Intel Xeon).", "dielectric-dependent hybrid single point in VASP (16 atoms): 141 s on 32 vCPUs (AMD EPYC).", "a relaxation with the learned potential PET-MAD (16 atoms): 23 s on 8 vCPUs (AMD EPYC)."]}